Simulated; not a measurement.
{"series": "Al0.67Sc0.33N with 8 X on cation sites, in a cell of 48 formula units, as a film at 0% strain", "what_changes": "the element X", "about": "These values are gathered from the members' own records, and the series may have further members that aren't given here. A pair of members is compared in the methods that have both. The methods disagree on it if two put it in opposite orders, each by more than any stated margin, and it's otherwise too close to tell if one is within that margin. Signs are counted likewise. A percentage is null where the mean size is within the margin. Agreement between methods doesn't show that they're right.", "quantities": [{"quantity": "the wurtzite phase's gap, in eV", "methods_and_checks": ["DFT, from structures that the learned potential PET-MAD proposed. Each semilocal functional has its own relaxations, and any other method is a single point on those of r²SCAN+rVV10. A film is a bulk cell, strained from its own composition's stress-free wurtzite phase. The gap counts a defect's level. The nearest checks against measurements follow. The HSE06 gap, against AlScN, AlBN, AlYN and ZnMgO films: 12% off on 13 values (mark 10%); the changes are 39% off; 7 of 8 go the right way. This missed our marks."], "members": [{"member": "B", "r²SCAN+rVV10": 2.53, "r²SCAN": 2.51, "PBEsol": 2.22, "LDA": 2.2, "HSE06": 3.39}, {"member": "Y", "r²SCAN+rVV10": 3.12, "r²SCAN": 3.17, "PBEsol": 2.64, "LDA": 2.53, "HSE06": 3.97}, {"member": "La", "r²SCAN+rVV10": 2.48, "r²SCAN": 2.5, "PBEsol": 2.1, "LDA": 2.12, "HSE06": 3.24}, {"member": "Ga", "r²SCAN+rVV10": 3.7, "r²SCAN": 3.74, "PBEsol": 3.23, "LDA": 3.19, "HSE06": 4.58}], "agreement": {"margin": 0.03, "all methods": {"on_each_member's_sign": {"agree": 4, "disagree": 0}, "on_each_pair's_order": {"agree": 5, "disagree": 0, "too_close_to_tell": 1}}, "r²SCAN against r²SCAN+rVV10": {"on_each_member's_sign": {"agree": 4, "disagree": 0}, "on_each_pair's_order": {"agree": 5, "disagree": 0, "too_close_to_tell": 1}, "mean_difference": 0.0225, "mean_absolute_difference_as_percent_of_the_mean_size": 1.1, "mean_absolute_difference_in_changes_between_members_as_percent_of_their_mean_size": 5.4}, "PBEsol against r²SCAN+rVV10": {"on_each_member's_sign": {"agree": 4, "disagree": 0}, "on_each_pair's_order": {"agree": 6, "disagree": 0}, "mean_difference": -0.41, "mean_absolute_difference_as_percent_of_the_mean_size": 13.9, "mean_absolute_difference_in_changes_between_members_as_percent_of_their_mean_size": 14.1}, "LDA against r²SCAN+rVV10": {"on_each_member's_sign": {"agree": 4, "disagree": 0}, "on_each_pair's_order": {"agree": 6, "disagree": 0}, "mean_difference": -0.448, "mean_absolute_difference_as_percent_of_the_mean_size": 15.1, "mean_absolute_difference_in_changes_between_members_as_percent_of_their_mean_size": 21.9}, "HSE06 against r²SCAN+rVV10": {"on_each_member's_sign": {"agree": 4, "disagree": 0}, "on_each_pair's_order": {"agree": 6, "disagree": 0}, "mean_difference": 0.838, "mean_absolute_difference_as_percent_of_the_mean_size": 28.3, "mean_absolute_difference_in_changes_between_members_as_percent_of_their_mean_size": 8.7}}}, {"quantity": "the barrier to uniform reversal by the layered hexagonal structure, in meV per formula unit", "methods_and_checks": ["DFT, from structures that the learned potential PET-MAD proposed. Each semilocal functional has its own relaxations, and any other method is a single point on those of r²SCAN+rVV10. A film is a bulk cell, strained from its own composition's stress-free wurtzite phase. A barrier is its top over the starting state, so it leaves out the larger climb from any lower structure on the way. Barriers have no measured values. The nearest checks against measurements follow, for r²SCAN+rVV10. The steepest slope of a uniform reversal's energy against its polarisation, in stress-free cells, against alloy films' coercive fields: 4.0 times as large on 9 values (mark 50%). This missed our marks. In clamped AlScN it's 6 times. Films switch by nuclei and moving walls. That slope's relative changes, against those of coercive fields: the changes are 39% off; 12 of 14 go the right way. This met our marks."], "members": [{"member": "B", "r²SCAN+rVV10": 230.0, "r²SCAN": 235.4, "PBEsol": 200.9, "LDA": 200.3, "HSE06": 233.2}, {"member": "Y", "r²SCAN+rVV10": 174.9, "r²SCAN": 187.8, "PBEsol": 132.1, "LDA": 123.7, "HSE06": 172.0}, {"member": "La", "r²SCAN+rVV10": 254.2, "r²SCAN": 257.6, "PBEsol": 217.0, "LDA": 215.9, "HSE06": 255.4}, {"member": "Ga", "r²SCAN+rVV10": 266.5, "r²SCAN": 276.8, "PBEsol": 230.5, "LDA": 226.5, "HSE06": 268.1}], "agreement": {"margin": 2.0, "all methods": {"on_each_member's_sign": {"agree": 4, "disagree": 0}, "on_each_pair's_order": {"agree": 6, "disagree": 0}}, "r²SCAN against r²SCAN+rVV10": {"on_each_member's_sign": {"agree": 4, "disagree": 0}, "on_each_pair's_order": {"agree": 6, "disagree": 0}, "mean_difference": 8.0, "mean_absolute_difference_as_percent_of_the_mean_size": 3.5, "mean_absolute_difference_in_changes_between_members_as_percent_of_their_mean_size": 11.2}, "PBEsol against r²SCAN+rVV10": {"on_each_member's_sign": {"agree": 4, "disagree": 0}, "on_each_pair's_order": {"agree": 6, "disagree": 0}, "mean_difference": -36.3, "mean_absolute_difference_as_percent_of_the_mean_size": 15.7, "mean_absolute_difference_in_changes_between_members_as_percent_of_their_mean_size": 14.1}, "LDA against r²SCAN+rVV10": {"on_each_member's_sign": {"agree": 4, "disagree": 0}, "on_each_pair's_order": {"agree": 6, "disagree": 0}, "mean_difference": -39.8, "mean_absolute_difference_as_percent_of_the_mean_size": 17.2, "mean_absolute_difference_in_changes_between_members_as_percent_of_their_mean_size": 22.1}, "HSE06 against r²SCAN+rVV10": {"on_each_member's_sign": {"agree": 4, "disagree": 0}, "on_each_pair's_order": {"agree": 6, "disagree": 0}, "mean_difference": 0.775, "mean_absolute_difference_as_percent_of_the_mean_size": 1.0, "mean_absolute_difference_in_changes_between_members_as_percent_of_their_mean_size": 6.3}}}, {"quantity": "the barrier on the lowest free path found, in meV per formula unit", "methods_and_checks": ["DFT, from structures that the learned potential PET-MAD proposed. Each semilocal functional has its own relaxations, and any other method is a single point on those of r²SCAN+rVV10. A film is a bulk cell, strained from its own composition's stress-free wurtzite phase. A barrier is its top over the starting state, so it leaves out the larger climb from any lower structure on the way. On a free path the rows of atoms needn't reverse in step, so its barrier depends on the cell's size. The main method is r²SCAN+rVV10. The other methods have only the saddle that is highest in the main one. Barriers have no measured values. The nearest checks against measurements follow, for r²SCAN+rVV10. The steepest slope of a uniform reversal's energy against its polarisation, in stress-free cells, against alloy films' coercive fields: 4.0 times as large on 9 values (mark 50%). This missed our marks. In clamped AlScN it's 6 times. Films switch by nuclei and moving walls. That slope's relative changes, against those of coercive fields: the changes are 39% off; 12 of 14 go the right way. This met our marks."], "members": [{"member": "B", "r²SCAN+rVV10": 65.3, "r²SCAN": 59.9, "PBEsol": 53.3, "LDA": 58.3, "HSE06": 62.7}, {"member": "Y", "r²SCAN+rVV10": 45.6, "r²SCAN": 44.9, "PBEsol": 40.9, "LDA": 40.6, "HSE06": 43.1}, {"member": "La", "r²SCAN+rVV10": 35.7, "r²SCAN": 33.0, "PBEsol": 32.4, "LDA": 34.6, "HSE06": 31.3}, {"member": "Ga", "r²SCAN+rVV10": 72.5, "r²SCAN": 70.1, "PBEsol": 68.5, "LDA": 70.7, "HSE06": 69.1}], "agreement": {"margin": 2.0, "all methods": {"on_each_member's_sign": {"agree": 4, "disagree": 0}, "on_each_pair's_order": {"agree": 6, "disagree": 0}}, "r²SCAN against r²SCAN+rVV10": {"on_each_member's_sign": {"agree": 4, "disagree": 0}, "on_each_pair's_order": {"agree": 6, "disagree": 0}, "mean_difference": -2.8, "mean_absolute_difference_as_percent_of_the_mean_size": 5.1, "mean_absolute_difference_in_changes_between_members_as_percent_of_their_mean_size": 11.1}, "PBEsol against r²SCAN+rVV10": {"on_each_member's_sign": {"agree": 4, "disagree": 0}, "on_each_pair's_order": {"agree": 6, "disagree": 0}, "mean_difference": -6.0, "mean_absolute_difference_as_percent_of_the_mean_size": 11.0, "mean_absolute_difference_in_changes_between_members_as_percent_of_their_mean_size": 20.6}, "LDA against r²SCAN+rVV10": {"on_each_member's_sign": {"agree": 4, "disagree": 0}, "on_each_pair's_order": {"agree": 6, "disagree": 0}, "mean_difference": -3.72, "mean_absolute_difference_as_percent_of_the_mean_size": 6.8, "mean_absolute_difference_in_changes_between_members_as_percent_of_their_mean_size": 16.1}, "HSE06 against r²SCAN+rVV10": {"on_each_member's_sign": {"agree": 4, "disagree": 0}, "on_each_pair's_order": {"agree": 6, "disagree": 0}, "mean_difference": -3.23, "mean_absolute_difference_as_percent_of_the_mean_size": 5.9, "mean_absolute_difference_in_changes_between_members_as_percent_of_their_mean_size": 5.0}}}, {"quantity": "the polarisation that reverses by the layered hexagonal structure, in μC/cm²", "methods_and_checks": ["DFT, from structures that the learned potential PET-MAD proposed. Each semilocal functional has its own relaxations, and any other method is a single point on those of r²SCAN+rVV10. A film is a bulk cell, strained from its own composition's stress-free wurtzite phase. The nearest checks against measurements follow, for r²SCAN+rVV10. The polarisation, against the remanent one of AlScN, AlBN, AlYN, AlGdN, GaScN and ZnMgO films: 7% off on 15 values (mark 10%); the changes are 37% off; 6 of 6 go the right way. This met our marks."], "members": [{"member": "B", "r²SCAN+rVV10": 102.1, "r²SCAN": 103.0, "PBEsol": 99.0, "LDA": 99.0}, {"member": "Y", "r²SCAN+rVV10": 89.5, "r²SCAN": 91.4, "PBEsol": 85.5, "LDA": 83.8}, {"member": "La", "r²SCAN+rVV10": 95.4, "r²SCAN": 95.6, "PBEsol": 93.6, "LDA": 94.5}, {"member": "Ga", "r²SCAN+rVV10": 112.7, "r²SCAN": 113.3, "PBEsol": 111.8, "LDA": 112.5}], "agreement": {"margin": 0.3, "all methods": {"on_each_member's_sign": {"agree": 4, "disagree": 0}, "on_each_pair's_order": {"agree": 6, "disagree": 0}}, "r²SCAN against r²SCAN+rVV10": {"on_each_member's_sign": {"agree": 4, "disagree": 0}, "on_each_pair's_order": {"agree": 6, "disagree": 0}, "mean_difference": 0.9, "mean_absolute_difference_as_percent_of_the_mean_size": 0.9, "mean_absolute_difference_in_changes_between_members_as_percent_of_their_mean_size": 7.1}, "PBEsol against r²SCAN+rVV10": {"on_each_member's_sign": {"agree": 4, "disagree": 0}, "on_each_pair's_order": {"agree": 6, "disagree": 0}, "mean_difference": -2.45, "mean_absolute_difference_as_percent_of_the_mean_size": 2.5, "mean_absolute_difference_in_changes_between_members_as_percent_of_their_mean_size": 13.9}, "LDA against r²SCAN+rVV10": {"on_each_member's_sign": {"agree": 4, "disagree": 0}, "on_each_pair's_order": {"agree": 6, "disagree": 0}, "mean_difference": -2.48, "mean_absolute_difference_as_percent_of_the_mean_size": 2.5, "mean_absolute_difference_in_changes_between_members_as_percent_of_their_mean_size": 24.5}}}]}